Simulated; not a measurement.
{"step": "CHOH* → CH* + OH*", "face": "IrAl(110)", "about": "Part of a network of reactions for the thermal atomic layer deposition of IrAl on itself. The slab was cut from the crystal at rev-vdW-DF2's lattice (a = 3.006 Å), and is 6.5 Å thick, with its lowest 50% of atoms held and Al and Ir outermost. In rev-vdW-DF2 it had the lowest surface energy, by only 1 to 3%, of 8 endings of 5 low-index faces that aren't polar, each in its smallest cell, at chemical potentials midway between those of the film's equilibria with its two neighbouring solids. In rev-vdW-DF2's tests of this slab with Cl, CO and an adatom, a finer k-mesh than the energies' moved an energy of adsorption by up to 0.04 eV (2.2%), a wider cell (where the site was the same) by 0.02 eV (1.0%), and more held layers by 0.08 eV (4.1%), where the percentages are of those energies' mean size.", "method": "Plane-wave PAW DFT in our DFT code. rev-vdW-DF2 made the structures and vibrations, from starts that learned potentials proposed, and r²SCAN+rVV10, optB88-vdW and RPBE are single points on those structures. optB88-vdW is close kin to rev-vdW-DF2, so their agreement shows little, and RPBE has no dispersion, so it binds large fragments too weakly. A star marks what is adsorbed. Each fragment is alone in its cell on a clean face, where a film that grows is crowded and rough. Energies are electronic, with no zero-point energy unless they say so. The slab is Al32Ir32, with its lowest 32 atoms held, in a cell of 1.02 nm² by 22.5 Å, with a dipole correction. Its k-mesh is 2×2 shifted for structures and 3×3 for energies, which are extrapolated from a Gaussian smearing of 0.2 eV. Each energy had a search for lower electronic states. rev-vdW-DF2's also tested for a magnet, and the other methods have spin only where it found one. Wavenumbers are with the slab held still, so by the reduced mass the stretch of a bond to one of its atoms is too low, by up to about half where that atom is much the lighter. Reactants and products are each at their lowest found, and apart, from runs that aren't among those timed here. Atoms count as bonded within 1.22 times the sum of their covalent radii plus 0.1 Å, and hollows of different stacking aren't told apart.", "search": "The learned potential PET-MAD began 18 scans and 40 guesses with the bonds half made, and refined the lowest, which it also tried at 24 other places. Another learned potential climbed from 32 copies of the lowest tops. DFT tried 1 of the lowest paths, and a lower one may exist. Moves between sites and conformers are taken to be faster than the step. One calculator jumped between all these structures, which is the likely cause of any warning on its trajectory's energy.", "known_errors": ["Against 15 barriers of small molecules on Ru, Rh, Ir and NiAl, derived from measurements (three are those of functionals that match molecular beams, one of them RPBE), the mean absolute error was 0.41 eV (46% of the mean size) in rev-vdW-DF2, 0.50 (55%) in r²SCAN+rVV10, 0.35 (39%) in optB88-vdW and 0.16 (18%) in RPBE. On average rev-vdW-DF2 put the 7 from the gas 0.56 eV (77%) too low, the 5 splittings on the surface 0.29 eV (31%) too low and the 3 recombinations 0.28 eV (22%) too high. In rev-vdW-DF2, 29 differences between them of over 0.2 eV (0.87 on average) were 58% off, and 86% had the right sign. So rev-vdW-DF2 missed our pass mark (0.2 eV and 25%, with differences under 50% off and 85% right in sign). RPBE met it. Trends between faces are barely tested. No measured case had a halogen, a precursor or a large ligand, or was on Mo or a silicide.", "A random 162 steps were searched again on PET-MAD alone, about three times as hard and from another seed. In rev-vdW-DF2 its top was over 0.1 eV lower (about 14% of a typical barrier) in 24, and that much higher in 11. Only 10 of the lower ones were converged saddles that lead to the products, and those were at most 0.5 eV lower.", "As a test of the program alone, VASP made r²SCAN+rVV10 single points on the same structures for 1099 steps of smaller fragments without spin. Its barriers differed from our DFT code's by a mean 0.004 eV (0.6% of their mean size), and by at most 0.03."], "outcome": "The top is a saddle that was converged on DFT's forces, with a negative curvature along its mode. DFT relaxations from its two sides gave the structures before and after it. Those could stop at 0.05 eV/Å, so either may be a shelf and no true minimum.", "top_above_the_reactants_eV": {"rev-vdW-DF2": 0.45, "r²SCAN+rVV10": 0.51, "optB88-vdW": 0.4, "RPBE": 0.56, "range": "0.16 eV, 33% of their mean size (0.11 eV without RPBE)"}, "reaction_energy_eV": {"rev-vdW-DF2": -0.18, "r²SCAN+rVV10": -0.28, "optB88-vdW": -0.2, "RPBE": 0.07, "range": "0.35 eV, 192% of their mean size (0.10 eV without RPBE)", "signs": "differ, but only by RPBE's"}, "rates": {"about": "By transition-state theory, at kT/h over the highest in free energy of the top and the two sides, with no tunnelling, diffusion or count of equivalent paths. Where two fragments meet, a constant is per site, and is to be multiplied by both coverages. The adsorbate's atoms vibrate harmonically on a rigid slab, with imaginary modes and those under 50 cm⁻¹ raised to that, which understates the entropy of what is loosely bound.", "°C": [200, 300, 400], "forward": {"rev-vdW-DF2_zero_point_change_to_the_top_eV": -0.08, "rev-vdW-DF2_prefactor_over_the_top_at_300_°C_per_s": "2.8e+12", "log10_rate_constant_per_s": {"rev-vdW-DF2": [8.4, 9.2, 9.7], "r²SCAN+rVV10": [7.8, 8.7, 9.3], "optB88-vdW": [9.0, 9.7, 10.2], "RPBE": [7.2, 8.2, 8.9], "range": [1.8, 1.5, 1.3], "range_without_RPBE": [1.2, 1.0, 0.9]}}, "backward": {"rev-vdW-DF2_zero_point_change_to_the_top_eV": 0.02, "rev-vdW-DF2_prefactor_over_the_top_at_300_°C_per_s": "2.4e+12", "log10_rate_constant_per_s": {"rev-vdW-DF2": [5.4, 6.6, 7.5], "r²SCAN+rVV10": [3.8, 5.3, 6.4], "optB88-vdW": [5.9, 7.0, 7.8], "RPBE": [6.9, 7.9, 8.5], "range": [3.1, 2.6, 2.1], "range_without_RPBE": [2.1, 1.7, 1.4]}}}, "in_rev-vdW-DF2": {"apart": {"CHOH*": "C to 1 Ir", "CH*": "C to 2 Ir", "OH*": "O to 2 Al and 1 Ir"}, "along_the_path": {"before": {"eV_against_the_top_on_the_structures_mesh": -0.24, "parting_C1–O3_Å": 1.51, "bonded": "C to 1 Al and 2 Ir; O to 1 Al"}, "top": {"eV_against_the_top_on_the_structures_mesh": 0.0, "parting_C1–O3_Å": 2.0, "bonded": "C to 1 Al and 2 Ir; O to 1 Al"}, "after": {"eV_against_the_top_on_the_structures_mesh": -0.28, "parting_C1–O3_Å": 2.74, "bonded": "C to 2 Al and 2 Ir; O to 1 Al"}}, "at_the_top": {"bonds_to_the_slab_Å": {"C1–Ir(s)": [2.01, 2.01], "C1–Al(s)": [2.43], "O3–Al(s)": [1.82]}, "own_bonds_Å": {"C1–H2": 1.09, "O3–H4": 0.98}, "bader_charge_e": -0.9, "bader_charges_e": {"C1": -0.33, "H2": 0.1, "O3": -1.21, "H4": 0.55}, "work_function_eV": {"clean": 5.22, "with_it": 4.94}, "d_band_centre_of_the_bonded_atoms_when_clean_eV": -1.69, "largest_move_of_a_slab_atom_Å": 0.41, "wavenumbers_cm-1": "228i 147 209 421 490 576 629 687 766 971 3052 3644", "structure_Å": "C1 0.00 0.00 1.32; H2 -0.31 0.24 2.34; O3 1.54 -1.00 2.12; H4 1.17 -1.75 2.61; Al(s) 1.83 -1.27 0.35; Ir(s) 0.70 1.23 -0.11; Ir(s) -0.93 -1.07 -0.11"}}, "run_times": ["a search for a fragment's poses with the learned potential PET-MAD (68 atoms): 169 s on 16 vCPUs (Intel Xeon).", "a search for a step's saddles with the learned potential PET-MAD (68 atoms): 859 s on 16 vCPUs (Intel Xeon).", "rev-vdW-DF2 search for a saddle and its ends in our DFT code, with the learned potential PET-MAD choosing the steps (68 atoms): 218 s on 16 vCPUs (Intel Xeon).", "rev-vdW-DF2 relaxation of a slab in our DFT code (64 atoms): 18 s on 16 vCPUs (AMD EPYC).", "rev-vdW-DF2 single point on a slab in our DFT code, with a search for lower electronic states, 3 runs (64 to 68 atoms): 18 to 173 s each on 16 vCPUs (AMD EPYC).", "r²SCAN+rVV10 single point on a slab in our DFT code, with a search for lower electronic states, 2 runs (64 to 68 atoms): 67 to 117 s each on 16 vCPUs (AMD EPYC).", "optB88-vdW single point on a slab in our DFT code, with a search for lower electronic states, 2 runs (64 to 68 atoms): 24 to 76 s each on 16 vCPUs (AMD EPYC).", "RPBE single point on a slab in our DFT code, with a search for lower electronic states, 2 runs (64 to 68 atoms): 18 to 28 s each on 16 vCPUs (AMD EPYC).", "searches for saddles and their ends with a learned potential, and not DFT (68 atoms): 47 s on one shared H100.", "rev-vdW-DF2 force constants of an adsorbate by finite differences in our DFT code (68 atoms): 219 s on 16 vCPUs (AMD EPYC)."]}